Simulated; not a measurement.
{"formula": "LaMg2Ru", "space_group": "Cmcm", "property": "Bader charges", "method": {"name": "r²SCAN, with Bader's analysis of the density", "program": "our DFT code", "known_error": "In our tests on over 100 crystals, our DFT code's and VASP's mean charges of an element differed by 0.01 e in the median, and by about 0.3 e at most, in perchlorates, where our DFT code's match a calculation with all the electrons."}, "notes": ["A Bader charge is not an oxidation state: in a salt it's usually smaller, and in an alloy it also counts how the atoms share the space.", "Our own script averages the atoms' charges, and gives any maximum of the density on a bond between two like atoms of a non-metal or metalloid to those atoms.", "Electrons between the atoms, as in an electride, count as an atom's unless the density has a maximum there."], "caution": "The crystal's structure or ground state is in some doubt; see the notes after the results.", "structure": {"cell": {"a": 4.599, "b": 10.319, "c": 7.851}, "sites": [["La", "4c", 0, 0.0455, 0.25], ["Mg", "8f", 0, 0.3374, 0.0528], ["Ru", "4c", 0, 0.813, 0.25]], "relaxed_in": "r²SCAN", "starting_structure": "a calculated one from the Open Quantum Materials Database"}, "values": {"mean_charges_e": {"La": 1.03, "Mg": 1.08, "Ru": -3.2}, "mean_basin_volumes_Å3": {"La": 26.5, "Mg": 11.6, "Ru": 43.5}}, "ground_state": {"method": "r²SCAN", "program": "our DFT code", "energy_above_hull_meV_per_atom": 29, "magnetic_order": "none"}, "notes_on_the_results": {"notes": ["The remaining notes are on the crystal's structure and ground state.", "The crystal lies 29 meV per atom above another structure of this formula, one built by analogy with a form of Ca₂LaRu, in space group Pnma."]}, "run_times": {"this_property": ["Our DFT code, r²SCAN single point with Bader charges (8 atoms, 540 k-points): 33 s on 4 vCPUs (AMD EPYC)."]}}